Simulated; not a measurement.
{"formula": "ScGa6Al", "space_group": "P4/mmm", "property": "plasma frequency and Fermi velocity", "method": {"name": "r²SCAN", "program": "The DFT code and BoltzTraP2 26.3.1", "known_error": "In our tests on 28 metals, its plasma frequencies missed the measured ones by 13% in the median and were mostly too high, most of all in the magnets Fe and FeSn, at 1.7 and 2.6 times the measured."}, "notes": ["BoltzTraP2 interpolated the bands from 936 irreducible k-points. The sums over the Fermi surface are at 300 K, without spin–orbit coupling. The plasma frequency is Drude's, unscreened. All electrons are taken to have one mean free path λ, which isn't calculated. Correlations that make electrons heavier are left out."], "values": {"plasma_frequency_eV": 6.68, "rms_fermi_velocity_1e5_m_per_s": 8.65, "resistivity_times_mean_free_path_1e-16_ohm_m2": 10.2, "lowest_plasma_frequency_eV": 6.54, "highest_plasma_frequency_eV": 6.97, "resistivity_times_mean_free_path_along_best_axis_1e-16_ohm_m2": 9.7, "resistivity_times_mean_free_path_along_worst_axis_1e-16_ohm_m2": 10.5}, "structure": {"cell": {"a": 5.894, "c": 3.939}, "sites": [["Sc", "1a", 0, 0, 0], ["Ga", "2f", 0, 0.5, 0], ["Ga", "4k", 0.2582, 0.2582, 0.5], ["Al", "1c", 0.5, 0.5, 0]], "relaxed_in": "r²SCAN", "starting_structure": "a calculated one from the Alexandria database"}, "ground_state": {"method": "r²SCAN", "program": "dft", "energy_above_hull_meV_per_atom": 101, "magnetic_order": "none"}, "notes_on_the_results": {"notes": ["The plasma frequency is 6.54 eV in the ab plane and 6.97 along c, with a root mean square of 6.68. On their own k-mesh, these sums have 0.39 states per eV and atom at the Fermi level.", "The resistivity times λ is 10.5 × 10⁻¹⁶ Ω m² in the ab plane and 9.70 along c, with a harmonic mean of 10.2."]}, "run_times": {"this_property": ["r²SCAN single point with band energies, 2 runs (8 atoms, 320 k-points): 11 s (bands at 69 k-points) and 12 s (bands at 150 k-points) on 4 vCPUs (AMD EPYC).", "r²SCAN single point with band energies, 5 runs (8 atoms, 320 k-points): from 9 s (bands at 357 k-points) to 21 s (bands at 320 k-points) on 16 vCPUs (AMD EPYC), summing to 70 s.", "BoltzTraP2, band interpolation and Boltzmann transport, 4 runs (8 atoms, 7 bands): from 14 s (69 irreducible k-points) to 24 s (936 irreducible k-points) on 4 vCPUs (AMD EPYC), summing to 75 s.", "Together these used 25 vCPU-minutes."]}}